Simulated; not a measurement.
{"property": "hyperfine couplings of a paramagnetic defect, as ESR and ENDOR would see them", "host": "polar orthorhombic HfO₂", "formula": "HfO2", "defect": "Al on a site of Hf next to Y on a site of Hf", "symbol": "Al_Hf–Y_Hf", "charge": -1, "spin_S": "1/2", "method": "Every coupling is calculated by DFT, and not measured, in the plane-wave PAW program VASP 6.6.1 (a patched build), with the tensors as in Szász, Hornos, Marsman and Gali (Phys. Rev. B 88, 075202). Each is under its method's name: the screened hybrid HSE06; DD-PBE0, an unscreened hybrid with a share of 1/ε∞ = 0.212 of exact exchange (with ε∞ from r²SCAN in our DFT code); the meta-GGA r²SCAN; or the GGA PBEsol. With less exact exchange a trapped carrier tends to spread further. The cell has 144 sites, on r²SCAN's lattice from our DFT code, with the Γ point alone, a cutoff of 400 eV and the PAW files Al_GW, Hf_sv, O and Y_sv. The starting structure and the spin came from an earlier search over sites, shapes and spins, in r²SCAN and HSE06 in our DFT code. HSE06 relaxed it at that spin, aiming at forces under 0.05 eV/Å. Each method was then made self-consistent at that one structure and spin, from HSE06's orbitals. The contact term includes VASP's perturbative term for the core's polarisation at O, which VASP finds with a GGA's potential in every method. It leaves out the frozen core's polarisation at Al, Hf and Y. No quadrupole coupling is given for Hf, as the field gradient there depends too much on the PAW file or on spin–orbit coupling. The calculation is scalar-relativistic, with no spin–orbit coupling, and so has no g shift and no orbital term. It has no vibrations either. Nuclear spins, moments and abundances are from EasySpin's table, after Stone (IAEA INDC(NDS)-0658 and 0650).", "lab_check": "For nuclei other than transition-metal guests' own, the method passed its check against 73 measured couplings of 45 centres: HSE06's median error in a coupling's size was 7%, with 65 within 30%. DD-PBE0's was 7%, r²SCAN's 10% and PBEsol's 19%. HSE06's median error in 16 measured quadrupole couplings' sizes was 8%, and 58 of 71 centres had the point group of their source's model. Signs weren't checked, and many of the measured values were read from abstracts or from others' tables. Another 8 measured centres have no finished calculation.", "known_error": "In tests in HSE06 on a few centres, the largest coupling of the atom with the most spin changed by up to 7% in a cell twice as large (5 centres, in SiC, AlN, Si₃N₄ and HfO₂), by up to 3% with a higher cutoff and finer grids (9 centres), and by under 1% when relaxed further (10). In the first two of those tests, weaker couplings changed by up to 11% and 6%. All of those were at the Γ point. For five more centres in smaller cells of InGaZnO₄, In₂O₃ and ZnO, three of them at a mean-value point, the higher cutoff and finer grids changed none by over 4%. In narrower gaps the spin reaches further, and the errors are larger: for Se⁺ in Si, in PBEsol, 512 sites on a mesh changed the nearest Si's coupling by about 20%, and a weaker one by over a factor of two. Each PAW file was tested on a few small radicals or free ions, against all-electron X2C in PySCF in the same functional, with the coupling's operator by our own code. Each isotope below has VASP's error in a for the worst test with s-like spin, and for the worst with pure p or d spin, whose a comes from polarisation alone, where there was such a test. Those errors are percentages of the all-electron HSE06 value, and a positive one lies on the side away from zero. With p or d spin, much of r²SCAN's and PBEsol's difference from HSE06 in a is this error in the core's treatment, so b and the atoms' spins compare the functionals more fairly. The field gradients weren't tested in that way. Quadrupole couplings of B, Zn, Ga, Ge and In may be somewhat off. Searching 61 defects again, with three times the random moves, found a lower state at 7 of their 183 stable charges (4%).", "definitions": "Couplings are for H = S·A·I, with the state's whole spin S, and include the sign of the isotope's magnetic moment. The isotropic part a is the contact term. The axial part b is half of the dipolar principal value of largest size, so an axial tensor has a + 2b along its axis and a − b across it. At g = 2, 28.0 MHz splits a line by 1 mT. Vzz is the electric field gradient's principal value of largest size, and η is |Vxx − Vyy|/|Vzz|. In the methods other than HSE06, b and Vzz are from the principal values whose axes lie nearest to HSE06's. An atom's spin is the net spin, in electrons, of all the space that is nearer to it than to any other atom, so a vacancy's is shared among its neighbours. The parts by angular momentum are those within its PAW sphere, which misses much of a diffuse orbital and can take in some of a neighbour's. Places are in Å from the defect's middle. They and the axes are in the Cartesian frame of the primitive cell below. A small v is a vacancy.", "notes": ["In the search this charge was never the lowest, at any Fermi level in the gap, so it would be seen only out of equilibrium, as after light or irradiation.", "The quadrupole coupling of Al may be somewhat too small, through its PAW file.", "In the search for starts this host's cell held electrons even around isovalent Zr, so a weakly held electron may be partly the host's own."], "structure_in_HSE06": {"in_words": "One Al lies 0.34 Å from a 7-fold site of Hf, with 6 O at 1.90 to 2.04 Å. One Y lies on a 7-fold site of Hf, with 7 O at 2.13 to 2.56 Å. Those two atoms are 3.95 Å apart.", "atoms_as_element_x_y_z_spin": ["Al 1.44 -1.34 0.10 -0.01", "Y -1.44 1.34 -0.10 0.00", "O 0.62 0.05 -0.89 0.71", "O 1.77 -0.31 1.68 0.00", "O 2.49 -2.61 1.12 0.00", "O -0.05 -2.25 0.96 0.00", "O 2.87 -0.27 -0.80 0.26", "O 2.17 -2.58 -1.34 0.00", "O -2.28 -0.43 -0.94 0.02", "O -2.86 2.44 1.16 0.00", "O -0.83 0.39 1.84 0.00", "O -0.27 2.71 -1.45 0.00", "O -0.12 2.78 1.17 0.00", "O -3.04 2.44 -1.46 0.00", "O -0.53 -2.47 -1.58 0.01"]}, "spin_on_all_atoms_by_element": {"HSE06": {"Al": -0.01, "Hf": -0.01, "O": 1.02, "Y": 0.0}, "DD-PBE0": {"Al": -0.01, "Hf": -0.01, "O": 1.02, "Y": 0.0}, "r²SCAN": {"Al": -0.01, "Hf": -0.01, "O": 1.02, "Y": 0.0}, "PBEsol": {"Al": -0.01, "Hf": -0.01, "O": 1.01, "Y": 0.0}}, "isotopes": {"²⁷Al": {"I": "5/2", "γ/2π_MHz/T": 11.103, "Q_barn": 0.1466, "natural_abundance_percent": 100.0, "tests_on_radicals": {"with s-like spin": {"all_electron_a_in_HSE06_MHz": 640, "VASP's_error_percent": {"HSE06": -1, "r²SCAN": -5, "PBEsol": 0}}, "with pure p spin": {"all_electron_a_in_HSE06_MHz": -118, "VASP's_error_percent": {"HSE06": 4, "r²SCAN": 11, "PBEsol": -4}}, "VASP's_error_in_b_in_HSE06_percent": 0}}, "⁸⁹Y": {"I": "1/2", "γ/2π_MHz/T": -2.095, "natural_abundance_percent": 100.0, "tests_on_radicals": {"with pure d spin": "none", "with s-like spin": {"all_electron_a_in_HSE06_MHz": -782, "VASP's_error_percent": {"HSE06": 3, "r²SCAN": 4, "PBEsol": 3}}, "VASP's_error_in_b_in_HSE06_percent": 8}}, "¹⁷O": {"I": "5/2", "γ/2π_MHz/T": -5.774, "Q_barn": -0.0256, "natural_abundance_percent": 0.038, "tests_on_radicals": {"with s-like spin": {"all_electron_a_in_HSE06_MHz": -275, "VASP's_error_percent": {"HSE06": 3, "r²SCAN": 15, "PBEsol": 6}}, "with pure p spin": {"all_electron_a_in_HSE06_MHz": -58.8, "VASP's_error_percent": {"HSE06": 5, "r²SCAN": 69, "PBEsol": 19}}, "VASP's_error_in_b_in_HSE06_percent": 2}}, "¹⁷⁷Hf": {"I": "7/2", "γ/2π_MHz/T": 1.728, "Q_barn": 3.37, "natural_abundance_percent": 18.6, "tests_on_radicals": {"with pure d spin": "none", "with s-like spin": {"all_electron_a_in_HSE06_MHz": 511, "VASP's_error_percent": {"HSE06": 10, "r²SCAN": 10, "PBEsol": 12}}, "VASP's_error_in_b_in_HSE06_percent": -7}}}, "about_the_shells": "No symmetry was imposed on the runs. The approximate point group has those of the crystal's operations that keep the nearby atoms within 0.07 Å (0.2 Å in a flexible network, if its bonds match), and the main spins and their couplings within 15%, in HSE06 or on a mesh if one was run. Spins and tensors are averaged over it, since the supercell and its k-point often have less symmetry than the defect. Where they split like nuclei by more than that, the group found is too low. A shell is the nuclei of one element that lie about as far from the defect's middle and whose principal values match within about 5% of the largest, by symmetry or by chance. Its values are their mean, and its place, neighbours and axis are those of one of them. Only the defect's own atoms, those with the most spin and the most strongly coupled are given, and none that lies nearly as close to the defect's image in the next cell. The values are for one frozen structure, whose spin can be gathered on fewer atoms than ESR finds. A real centre that hops or tunnels between like distortions shows their average, and one on another of the host's sites may differ.", "approximate_point_group": "C1", "shells": [{"nucleus": "²⁷Al", "count": 1, "role": "the defect's own", "place_Å": "1.44 -1.34 0.10", "from_the_nearest_atom_with_the_most_spin_Å": 1.9, "neighbours": "6 O at 1.90 to 2.04 Å", "spin_on_each_atom": {"HSE06": -0.01, "DD-PBE0": -0.01, "r²SCAN": -0.01, "PBEsol": -0.007}, "spin_in_its_sphere_in_HSE06": {"s": -0.003, "p": -0.005, "d": -0.001}, "isotropic_a_MHz": {"HSE06": -30.3, "DD-PBE0": -29.4, "r²SCAN": -27.5, "PBEsol": -24.5}, "axial_b_MHz": {"HSE06": 0.92, "DD-PBE0": 0.91, "r²SCAN": 0.76, "PBEsol": 0.8}, "principal_values_in_HSE06_MHz": [-31.5, -31.0, -28.5], "axis_of_b_in_HSE06": "-0.47 0.79 -0.38", "quadrupole_coupling_eQVzz/h_MHz": {"HSE06": -4.63, "DD-PBE0": -4.66, "r²SCAN": -4.57, "PBEsol": -4.9}, "η_in_HSE06": 0.59}, {"nucleus": "⁸⁹Y", "count": 1, "role": "the defect's own", "place_Å": "-1.44 1.34 -0.10", "from_the_nearest_atom_with_the_most_spin_Å": 2.56, "neighbours": "7 O at 2.13 to 2.56 Å", "spin_on_each_atom": {"HSE06": 0.002, "DD-PBE0": 0.002, "r²SCAN": 0.001, "PBEsol": 0.002}, "spin_in_its_sphere_in_HSE06": {"p": 0.003, "f": 0.001}, "isotropic_a_MHz": {"HSE06": -0.41, "DD-PBE0": -0.35, "r²SCAN": -0.01, "PBEsol": 0.37}, "axial_b_MHz": {"HSE06": -1.07, "DD-PBE0": -1.07, "r²SCAN": -1.12, "PBEsol": -1.05}, "principal_values_in_HSE06_MHz": [-2.54, 0.68, 0.64], "axis_of_b_in_HSE06": "0.78 -0.47 -0.41"}, {"nucleus": "¹⁷O", "count": 1, "role": "the one with the most spin in HSE06", "place_Å": "0.62 0.05 -0.89", "neighbours": "1 Al at 1.90 Å, 1 Hf at 2.29 Å and 1 Y at 2.56 Å", "spin_on_each_atom": {"HSE06": 0.708, "DD-PBE0": 0.69, "r²SCAN": 0.652, "PBEsol": 0.568}, "spin_in_its_sphere_in_HSE06": {"s": 0.012, "p": 0.583}, "isotropic_a_MHz": {"HSE06": -51.7, "DD-PBE0": -47.8, "r²SCAN": -88.6, "PBEsol": -31.0}, "core's_part_of_a_in_HSE06_MHz": 93.3, "axial_b_MHz": {"HSE06": -109, "DD-PBE0": -106, "r²SCAN": -101, "PBEsol": -85.7}, "principal_values_in_HSE06_MHz": [-269, 57.2, 57.1], "axis_of_b_in_HSE06": "0.96 0.24 0.11", "quadrupole_coupling_eQVzz/h_MHz": {"HSE06": -11.5, "DD-PBE0": -11.2, "r²SCAN": -10.3, "PBEsol": -8.38}, "η_in_HSE06": 0.48}, {"nucleus": "¹⁷O", "count": 1, "place_Å": "2.87 -0.27 -0.80", "from_the_nearest_atom_with_the_most_spin_Å": 2.28, "neighbours": "1 Al at 1.99 Å, 2 Hf at 2.06 to 2.19 Å and 1 O at 2.28 Å", "spin_on_each_atom": {"HSE06": 0.258, "DD-PBE0": 0.269, "r²SCAN": 0.281, "PBEsol": 0.301}, "spin_in_its_sphere_in_HSE06": {"s": 0.008, "p": 0.224}, "isotropic_a_MHz": {"HSE06": -52.4, "DD-PBE0": -49.9, "r²SCAN": -63.1, "PBEsol": -36.8}, "core's_part_of_a_in_HSE06_MHz": 36.6, "axial_b_MHz": {"HSE06": -43.0, "DD-PBE0": -44.4, "r²SCAN": -46.1, "PBEsol": -47.0}, "principal_values_in_HSE06_MHz": [-138, -9.79, -8.97], "axis_of_b_in_HSE06": "0.94 -0.32 0.14", "quadrupole_coupling_eQVzz/h_MHz": {"HSE06": -3.21, "DD-PBE0": -3.38, "r²SCAN": -3.53, "PBEsol": -3.82}, "η_in_HSE06": 0.32}, {"nucleus": "¹⁷⁷Hf", "count": 1, "place_Å": "0.92 1.39 -2.72", "from_the_nearest_atom_with_the_most_spin_Å": 2.29, "neighbours": "7 O at 2.02 to 2.29 Å", "spin_on_each_atom": {"HSE06": -0.007, "DD-PBE0": -0.007, "r²SCAN": -0.007, "PBEsol": -0.006}, "spin_in_its_sphere_in_HSE06": {"d": -0.006}, "isotropic_a_MHz": {"HSE06": -9.63, "DD-PBE0": -9.12, "r²SCAN": -9.39, "PBEsol": -7.67}, "axial_b_MHz": {"HSE06": -0.28, "DD-PBE0": -0.26, "r²SCAN": -0.26, "PBEsol": -0.15}, "principal_values_in_HSE06_MHz": [-10.2, -9.38, -9.32], "axis_of_b_in_HSE06": "0.63 0.58 -0.52"}, {"nucleus": "¹⁷O", "count": 1, "place_Å": "-2.28 -0.43 -0.94", "from_the_nearest_atom_with_the_most_spin_Å": 2.93, "neighbours": "2 Hf at 2.05 to 2.09 Å and 1 Y at 2.13 Å", "spin_on_each_atom": {"HSE06": 0.017, "DD-PBE0": 0.018, "r²SCAN": 0.023, "PBEsol": 0.03}, "spin_in_its_sphere_in_HSE06": {"s": 0.001, "p": 0.015}, "isotropic_a_MHz": {"HSE06": -3.53, "DD-PBE0": -3.36, "r²SCAN": -4.83, "PBEsol": -2.67}, "core's_part_of_a_in_HSE06_MHz": 2.52, "axial_b_MHz": {"HSE06": -3.24, "DD-PBE0": -3.36, "r²SCAN": -4.13, "PBEsol": -4.87}, "principal_values_in_HSE06_MHz": [-10.0, -0.34, -0.24], "axis_of_b_in_HSE06": "1.00 -0.05 0.06", "quadrupole_coupling_eQVzz/h_MHz": {"HSE06": 1.52, "DD-PBE0": 1.52, "r²SCAN": 1.57, "PBEsol": 1.51}, "η_in_HSE06": 0.93}, {"nucleus": "¹⁷⁷Hf", "count": 1, "place_Å": "3.84 1.42 -0.14", "from_the_nearest_atom_with_the_most_spin_Å": 3.58, "neighbours": "7 O at 2.06 to 2.22 Å", "spin_on_each_atom": {"HSE06": -0.002, "DD-PBE0": -0.001, "r²SCAN": -0.002, "PBEsol": -0.001}, "spin_in_its_sphere_in_HSE06": {"d": -0.001}, "isotropic_a_MHz": {"HSE06": -8.67, "DD-PBE0": -8.76, "r²SCAN": -10.5, "PBEsol": -10.1}, "axial_b_MHz": {"HSE06": 0.26, "DD-PBE0": 0.26, "r²SCAN": 0.23, "PBEsol": 0.2}, "principal_values_in_HSE06_MHz": [-9.08, -8.79, -8.15], "axis_of_b_in_HSE06": "-0.49 0.87 0.05"}, {"nucleus": "¹⁷⁷Hf", "count": 1, "place_Å": "3.43 -1.30 -2.64", "from_the_nearest_atom_with_the_most_spin_Å": 3.58, "neighbours": "7 O at 2.06 to 2.30 Å", "spin_on_each_atom": {"HSE06": -0.001, "DD-PBE0": -0.001, "r²SCAN": -0.001, "PBEsol": -0.001}, "spin_in_its_sphere_in_HSE06": {"d": -0.002}, "isotropic_a_MHz": {"HSE06": -4.71, "DD-PBE0": -4.71, "r²SCAN": -5.66, "PBEsol": -5.3}, "axial_b_MHz": {"HSE06": 0.32, "DD-PBE0": 0.33, "r²SCAN": 0.32, "PBEsol": 0.35}, "principal_values_in_HSE06_MHz": [-5.09, -4.97, -4.08], "axis_of_b_in_HSE06": "0.35 0.36 0.86"}], "agreement_between_methods": {"about": "Each is against HSE06. The overlap is 1 − Σ|s − s′|/Σ(|s| + |s′|) over all atoms, and is 1 where their spins are the same. The counts and the mean are over the shells above that have a principal value of 5 MHz or more in HSE06, and the mean is of the changes' sizes, in the principal value whose axis lies nearest to that of HSE06's largest. DD-PBE0 has nearly HSE06's share of exact exchange in this host, so their agreement is little test.", "DD-PBE0": {"overlap_of_the_atoms'_spins": 0.98, "shells_with_the_same_sign_of_a": "7 of 7", "same_strongest_shell": true, "mean_change_in_the_largest_principal_value_percent": 2}, "r²SCAN": {"overlap_of_the_atoms'_spins": 0.95, "shells_with_the_same_sign_of_a": "7 of 7", "same_strongest_shell": true, "mean_change_in_the_largest_principal_value_percent": 14}, "PBEsol": {"overlap_of_the_atoms'_spins": 0.87, "shells_with_the_same_sign_of_a": "7 of 7", "same_strongest_shell": true, "mean_change_in_the_largest_principal_value_percent": 17}}, "host_crystal": {"space_group": "Pca2_1", "primitive_cell_Å": ["0.0000 5.0301 0.0000", "0.0000 0.0000 5.0588", "5.2461 0.0000 0.0000"], "supercell_matrix": [[-2, 1, -1], [1, -2, -1], [-1, -2, 1]], "nearest_image_Å": 12.4}, "run_times": ["a rough start in PBEsol or PBEsol+U, an HSE06 relaxation, and the couplings in HSE06 and then in the three other methods, in VASP (144 atoms): 4,781 s on 16 vCPUs (Intel Xeon)."]}